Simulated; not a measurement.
{"formula": "La2MgZn", "space_group": "P4/mmm", "property": "relaxed structure and formation energy", "method": {"name": "r²SCAN", "program": "dft", "known_error": "On alloys and other crystals with few anions or none in our tests, it missed measured formation enthalpies by 0.05 eV per atom and volumes by 1.5% on average. Its competing phases and elements may have used any of our builds. Put on one zero, their energies agreed within 0.13 meV per atom in nine of ten, but about one magnetic run in fifty ended in another state."}, "notes": ["A learned potential took the relaxation's first steps, and DFT finished it. No distortion of lower symmetry was looked for, except any that an order of spins or orbitals brings, so the crystal may be unstable against one.", "The hull is built from a list of measured and predicted phases of these elements, in the same method. Most of those were relaxed by a learned potential and then loosely by DFT, which in a few left the potential's cell as it was.", "The states at the Fermi level are averaged over about 0.1 eV.", "The formation energy is relative to double hcp La, hcp Mg and hcp Zn."], "values": {"formation_energy_eV_per_atom": -0.194, "energy_above_hull_meV_per_atom": 37, "cohesive_energy_eV_per_atom": 2.95, "band_gap_eV": 0.0, "states_at_fermi_level_per_eV_per_atom": 1.03, "unenhanced_sommerfeld_coefficient_mJ_per_K2_per_mol_of_atoms": 2.42, "density_g_per_cm3": 5.31, "volume_Å3_per_atom": 28.71, "magnetic_order": "none", "dimensions_of_bonding": 3, "is_polar": false, "nearest_neighbours_Å": {"La–Mg": 3.34, "La–Zn": 3.34}, "neighbours": {"La": "4 Mg at 3.34 Å, 4 Zn at 3.34 Å and 6 La (4 at 3.85 and 2 at 3.87 Å)", "Mg": "8 La at 3.34 Å [cube]", "Zn": "8 La at 3.34 Å [cube]"}, "shortest_distances_of_other_pairs_Å": {"Mg–Zn": 3.85, "Mg–Mg": 3.87, "Zn–Zn": 3.87}, "lowest_mixture_of_other_formulas": [{"formula": "La2Zn", "space_group": "I4/mmm", "share_of_atoms": 0.5, "formation_energy_eV_per_atom": -0.242, "structure_is_by_analogy": true}, {"formula": "LaMg2", "space_group": "Fd-3m", "share_of_atoms": 0.25, "formation_energy_eV_per_atom": -0.15, "structure_is_from": "the Materials Project"}, {"formula": "LaMgZn", "space_group": "P-62m", "share_of_atoms": 0.25, "formation_energy_eV_per_atom": -0.284, "structure_is_by_analogy": true}], "energy_above_that_mixture_meV_per_atom": 36}, "structure": {"cell": {"a": 5.447, "c": 3.871}, "sites": [["La", "2e", 0, 0.5, 0.5], ["Mg", "1a", 0, 0, 0], ["Zn", "1c", 0.5, 0.5, 0]], "relaxed_in": "r²SCAN", "before_relaxation": {"source": "a calculated one from the Alexandria database", "space_group": "P4/mmm", "cell": {"a": 5.438, "c": 3.877}, "sites": [["La", "2e", 0, 0.5, 0.5], ["Mg", "1a", 0, 0, 0], ["Zn", "1c", 0.5, 0.5, 0]]}}, "notes_on_the_results": {"notes": ["The crystal lies 37 meV per atom above another structure of this formula, one from Alexandria in space group P4/mmm too but with its atoms arranged differently. That structure has a formation energy of −0.231 eV per atom and 29.0 Å³ per atom, and is listed with 4 atoms in its primitive cell. On its own mesh of k-points, that structure's gap is zero in r²SCAN.", "No lower state came from starting with parallel or opposed spins."]}, "run_times": {"relaxation_and_ground_state": ["The learned potential PET-MAD, first guess at the structure, which DFT may not use (4 atoms): 7 s on 4 vCPUs (AMD EPYC).", "r²SCAN single point, 12 runs: from 6 s (4 atoms, 72 k-points, spin-polarised) to 19 s (8 atoms, 160 k-points, spin-polarised, light settings) on 4 vCPUs (Intel Xeon), summing to 2.3 min.", "r²SCAN relaxation (4 atoms, 320 k-points, 4 steps): 11 s on 4 vCPUs (Intel Xeon).", "r²SCAN relaxation (4 atoms, 1,782 k-points, 5 steps): 21 s on 16 vCPUs (Intel Xeon).", "r²SCAN single point with band energies (4 atoms, 350 k-points, bands at 194 k-points): 8 s on 4 vCPUs (Intel Xeon).", "Together these used 17 vCPU-minutes."]}}